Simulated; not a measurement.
{"series": "On amorphous HfOF₂, one Hf atom takes 1 of an anionic ligand in exchange for the surface's halide", "what_changes": "the ligand", "about": "These values are gathered from the members' own records, and the series may have further members that aren't given here. A pair of members is compared in the methods that have both. The methods disagree on it if two put it in opposite orders, each by more than any stated margin, and it's otherwise too close to tell if one is within that margin. Signs are counted likewise. A percentage is null where the mean size is within the margin. Agreement between methods doesn't show that they're right.", "quantities": [{"quantity": "the energy to take up the last ligand from its acid, in eV", "methods_and_checks": ["A model of a step in thermal atomic layer etching. Materials and reagents are varied systematically, so this pair needn't be a known or workable etch. Each value is the energy of its equation's right side less the left, so a large positive one is a very unfavourable step. What isn't in square brackets is a gas. Each gas is the one written molecule, though some would condense or form dimers, as those of Al and Ga do strongly. Plane-wave PAW DFT, with no zero-point terms. Learned potentials proposed the structures, r²SCAN+rVV10 converged them, and any other method is a single point on those. RPBE has no dispersion term, so can put a state that dispersion binds, as it does a large adsorbed molecule, far too high. This sort missed our check against the temperatures at which chlorosilanes and TiCl₄ begin to etch fluoride powders, which tests only an order. Over 17 cases, the energy of an atom's whole removal from one flat face in r²SCAN+rVV10 put 28 of 38 like pairs (74%) in the measured order, where the mark was 75% and chance gives 50%. Those cases rest on seven slabs, and no other ligand or sort of surface was tested. With two or more ligands on the atom, one search alone can miss a far lower form. "], "members": [{"member": "Br", "note": "[surface] + HBr → [Hf with 1 Br] + HF. It starts from a rebuilt surface, 0.24 eV below the prepared one in r²SCAN+rVV10, in which the Hf atom has moved 2.1 Å and has 6 F and 1 O as neighbours. Its own record lists a doubt.", "r²SCAN+rVV10": 0.25, "rev-vdW-DF2": 0.28, "RPBE": 0.33, "ωB97M-V": 0.24}, {"member": "CH₃", "note": "[surface] + CH₄ → [Hf with 1 CH₃] + HF. It starts from a rebuilt surface, 0.24 eV below the prepared one in r²SCAN+rVV10, in which the Hf atom has moved 2.1 Å and has 6 F and 1 O as neighbours. Its own record lists a doubt.", "r²SCAN+rVV10": 2.43, "HSE06-D3(BJ)": 2.29, "rev-vdW-DF2": 2.37, "RPBE": 2.41, "ωB97M-V": 2.35}, {"member": "Cl", "note": "[surface] + HCl → [Hf with 1 Cl] + HF. It starts from a rebuilt surface, 0.24 eV below the prepared one in r²SCAN+rVV10, in which the Hf atom has moved 2.1 Å and has 6 F and 1 O as neighbours. Its own record lists a doubt.", "r²SCAN+rVV10": 0.25, "HSE06-D3(BJ)": 0.15, "rev-vdW-DF2": 0.26, "RPBE": 0.31, "ωB97M-V": 0.23}, {"member": "C₂H₅", "note": "[surface] + C₂H₆ → [Hf with 1 C₂H₅] + HF. It starts from a rebuilt surface, 0.24 eV below the prepared one in r²SCAN+rVV10, in which the Hf atom has moved 2.1 Å and has 6 F and 1 O as neighbours. With 1 C₂H₅, 1 of the surface's own F has gone to a new site, and that state's energy includes this, on which the methods can differ much. Its own record lists a doubt.", "r²SCAN+rVV10": 2.36, "HSE06-D3(BJ)": 2.19, "rev-vdW-DF2": 2.26, "RPBE": 2.33, "ωB97M-V": 2.34}, {"member": "H", "note": "[surface] + H₂ → [Hf with 1 H] + HF. It starts from a rebuilt surface, 0.24 eV below the prepared one in r²SCAN+rVV10, in which the Hf atom has moved 2.1 Å and has 6 F and 1 O as neighbours. Its own record lists a doubt.", "r²SCAN+rVV10": 2.0, "HSE06-D3(BJ)": 1.69, "rev-vdW-DF2": 1.82, "ωB97M-V": 1.9}, {"member": "HCOO", "note": "[surface] + HCOOH → [Hf with 1 HCOO] + HF. It starts from a rebuilt surface, 0.24 eV below the prepared one in r²SCAN+rVV10, in which the Hf atom has moved 2.1 Å and has 6 F and 1 O as neighbours. With 1 HCOO, a ligand is mainly bonded to a neighbouring Hf atom. Its own record lists a doubt.", "rev-vdW-DF2": -0.35, "ωB97M-V": -0.49}, {"member": "I", "note": "[surface] + HI → [Hf with 1 I] + HF. It starts from a rebuilt surface, 0.24 eV below the prepared one in r²SCAN+rVV10, in which the Hf atom has moved 2.1 Å and has 6 F and 1 O as neighbours. Its own record lists a doubt.", "r²SCAN+rVV10": 0.4, "HSE06-D3(BJ)": 0.22, "RPBE": 0.49, "ωB97M-V": 0.39}, {"member": "NMe₂", "note": "[surface] + HNMe₂ → [Hf with 1 NMe₂] + HF. It starts from a rebuilt surface, 0.24 eV below the prepared one in r²SCAN+rVV10, in which the Hf atom has moved 2.1 Å and has 6 F and 1 O as neighbours. With 1 NMe₂, 1 of the surface's own F has gone to a new site, and that state's energy includes this, on which the methods can differ much. NMe₂ is dimethylamide. Its own record lists a doubt.", "r²SCAN+rVV10": 0.54, "HSE06-D3(BJ)": 0.38, "rev-vdW-DF2": 0.46, "RPBE": 0.9, "ωB97M-V": 0.5}, {"member": "acac", "note": "[surface] + Hacac → [Hf with 1 acac] + HF. It starts from a rebuilt surface, 0.24 eV below the prepared one in r²SCAN+rVV10, in which the Hf atom has moved 2.1 Å and has 6 F and 1 O as neighbours. With 1 acac, 1 of the surface's own F has gone to a new site, and that state's energy includes this, on which the methods can differ much. acac is acetylacetonate. Its own record lists a doubt.", "r²SCAN+rVV10": -0.96, "HSE06-D3(BJ)": -1.01, "rev-vdW-DF2": -0.79, "ωB97M-V": -1.1}, {"member": "hfac", "note": "[surface] + Hhfac → [Hf with 1 hfac] + HF. It starts from a rebuilt surface, 0.24 eV below the prepared one in r²SCAN+rVV10, in which the Hf atom has moved 2.1 Å and has 6 F and 1 O as neighbours. With 1 hfac, 1 of the surface's own F has gone to a new site, and that state's energy includes this, on which the methods can differ much. hfac is hexafluoroacetylacetonate. Its own record lists a doubt.", "r²SCAN+rVV10": -0.41, "HSE06-D3(BJ)": -0.45, "rev-vdW-DF2": -0.32, "RPBE": 0.06, "ωB97M-V": -0.45}]}, {"quantity": "the energy for the atom to leave with its ligands, in eV", "methods_and_checks": ["A model of a step in thermal atomic layer etching. Materials and reagents are varied systematically, so this pair needn't be a known or workable etch. Each value is the energy of its equation's right side less the left, so a large positive one is a very unfavourable step. What isn't in square brackets is a gas. Each gas is the one written molecule, though some would condense or form dimers, as those of Al and Ga do strongly. Plane-wave PAW DFT, with no zero-point terms. Learned potentials proposed the structures, r²SCAN+rVV10 converged them, and any other method is a single point on those. RPBE has no dispersion term, so can put a state that dispersion binds, as it does a large adsorbed molecule, far too high. This sort missed our check against the temperatures at which chlorosilanes and TiCl₄ begin to etch fluoride powders, which tests only an order. Over 17 cases, the energy of an atom's whole removal from one flat face in r²SCAN+rVV10 put 28 of 38 like pairs (74%) in the measured order, where the mark was 75% and chance gives 50%. Those cases rest on seven slabs, and no other ligand or sort of surface was tested. With two or more ligands on the atom, one search alone can miss a far lower form. "], "members": [{"member": "Br", "note": "[Hf with 1 Br] → [vacancy] + HfF₃Br. It starts from a rebuilt surface, 0.24 eV below the prepared one in r²SCAN+rVV10, in which the Hf atom has moved 2.1 Å and has 6 F and 1 O as neighbours. Its own record lists a doubt.", "r²SCAN+rVV10": 3.11, "HSE06-D3(BJ)": 2.63, "rev-vdW-DF2": 2.19, "RPBE": 0.1, "ωB97M-V": 3.22}, {"member": "CH₃", "note": "[Hf with 1 CH₃] → [vacancy] + HfF₃(CH₃). It starts from a rebuilt surface, 0.24 eV below the prepared one in r²SCAN+rVV10, in which the Hf atom has moved 2.1 Å and has 6 F and 1 O as neighbours. Its own record lists a doubt.", "r²SCAN+rVV10": 3.04, "HSE06-D3(BJ)": 2.5, "rev-vdW-DF2": 2.08, "RPBE": 0.01, "ωB97M-V": 3.14}, {"member": "Cl", "note": "[Hf with 1 Cl] → [vacancy] + HfF₃Cl. It starts from a rebuilt surface, 0.24 eV below the prepared one in r²SCAN+rVV10, in which the Hf atom has moved 2.1 Å and has 6 F and 1 O as neighbours. Its own record lists a doubt.", "r²SCAN+rVV10": 3.12, "HSE06-D3(BJ)": 2.62, "ωB97M-V": 3.23}, {"member": "C₂H₅", "note": "[Hf with 1 C₂H₅] → [vacancy] + HfF₃(C₂H₅). It starts from a rebuilt surface, 0.24 eV below the prepared one in r²SCAN+rVV10, in which the Hf atom has moved 2.1 Å and has 6 F and 1 O as neighbours. With 1 C₂H₅, 1 of the surface's own F has gone to a new site, and that state's energy includes this, on which the methods can differ much. Its own record lists a doubt.", "r²SCAN+rVV10": 3.18, "HSE06-D3(BJ)": 2.69, "rev-vdW-DF2": 2.26, "ωB97M-V": 3.24}, {"member": "H", "note": "[Hf with 1 H] → [vacancy] + HfHF₃. It starts from a rebuilt surface, 0.24 eV below the prepared one in r²SCAN+rVV10, in which the Hf atom has moved 2.1 Å and has 6 F and 1 O as neighbours. Its own record lists a doubt.", "r²SCAN+rVV10": 3.35, "HSE06-D3(BJ)": 2.91, "rev-vdW-DF2": 2.51, "ωB97M-V": 3.38}, {"member": "HCOO", "note": "[Hf with 1 HCOO] → [vacancy] + HfF₃(HCOO). It starts from a rebuilt surface, 0.24 eV below the prepared one in r²SCAN+rVV10, in which the Hf atom has moved 2.1 Å and has 6 F and 1 O as neighbours. With 1 HCOO, a ligand is mainly bonded to a neighbouring Hf atom. Its own record lists a doubt.", "r²SCAN+rVV10": 3.8, "HSE06-D3(BJ)": 3.28, "rev-vdW-DF2": 2.86, "ωB97M-V": 3.93}, {"member": "I", "note": "[Hf with 1 I] → [vacancy] + HfF₃I. It starts from a rebuilt surface, 0.24 eV below the prepared one in r²SCAN+rVV10, in which the Hf atom has moved 2.1 Å and has 6 F and 1 O as neighbours. Its own record lists a doubt.", "r²SCAN+rVV10": 3.1, "HSE06-D3(BJ)": 2.65, "rev-vdW-DF2": 2.18, "RPBE": 0.07, "ωB97M-V": 3.21}, {"member": "NMe₂", "note": "[Hf with 1 NMe₂] → [vacancy] + HfF₃(NMe₂). It starts from a rebuilt surface, 0.24 eV below the prepared one in r²SCAN+rVV10, in which the Hf atom has moved 2.1 Å and has 6 F and 1 O as neighbours. With 1 NMe₂, 1 of the surface's own F has gone to a new site, and that state's energy includes this, on which the methods can differ much. Its own record lists a doubt.", "r²SCAN+rVV10": 3.75, "HSE06-D3(BJ)": 3.31, "rev-vdW-DF2": 2.85, "RPBE": 0.49, "ωB97M-V": 3.88}, {"member": "acac", "note": "[Hf with 1 acac] → [vacancy] + HfF₃(acac). It starts from a rebuilt surface, 0.24 eV below the prepared one in r²SCAN+rVV10, in which the Hf atom has moved 2.1 Å and has 6 F and 1 O as neighbours. With 1 acac, 1 of the surface's own F has gone to a new site, and that state's energy includes this, on which the methods can differ much. Its own record lists a doubt.", "r²SCAN+rVV10": 3.85, "HSE06-D3(BJ)": 3.36, "rev-vdW-DF2": 2.86, "RPBE": -0.02, "ωB97M-V": 4.01}, {"member": "hfac", "note": "[Hf with 1 hfac] → [vacancy] + HfF₃(hfac). It starts from a rebuilt surface, 0.24 eV below the prepared one in r²SCAN+rVV10, in which the Hf atom has moved 2.1 Å and has 6 F and 1 O as neighbours. With 1 hfac, 1 of the surface's own F has gone to a new site, and that state's energy includes this, on which the methods can differ much. Its own record lists a doubt.", "r²SCAN+rVV10": 3.47, "HSE06-D3(BJ)": 2.98, "rev-vdW-DF2": 2.56, "ωB97M-V": 3.56}]}, {"quantity": "the energy of the whole removal from this site, in eV", "methods_and_checks": ["A model of a step in thermal atomic layer etching. Materials and reagents are varied systematically, so this pair needn't be a known or workable etch. Each value is the energy of its equation's right side less the left, so a large positive one is a very unfavourable step. What isn't in square brackets is a gas. Each gas is the one written molecule, though some would condense or form dimers, as those of Al and Ga do strongly. Plane-wave PAW DFT, with no zero-point terms. Learned potentials proposed the structures, r²SCAN+rVV10 converged them, and any other method is a single point on those. RPBE has no dispersion term, so can put a state that dispersion binds, as it does a large adsorbed molecule, far too high. This sort missed our check against the temperatures at which chlorosilanes and TiCl₄ begin to etch fluoride powders, which tests only an order. Over 17 cases, the energy of an atom's whole removal from one flat face in r²SCAN+rVV10 put 28 of 38 like pairs (74%) in the measured order, where the mark was 75% and chance gives 50%. Those cases rest on seven slabs, and no other ligand or sort of surface was tested. With two or more ligands on the atom, one search alone can miss a far lower form. "], "members": [{"member": "Br", "note": "[surface] + HBr → [vacancy] + HfF₃Br + HF. It starts from a rebuilt surface, 0.24 eV below the prepared one in r²SCAN+rVV10, in which the Hf atom has moved 2.1 Å and has 6 F and 1 O as neighbours. Its own record lists a doubt.", "r²SCAN+rVV10": 3.36, "HSE06-D3(BJ)": 2.75, "rev-vdW-DF2": 2.47, "ωB97M-V": 3.46}, {"member": "CH₃", "note": "[surface] + CH₄ → [vacancy] + HfF₃(CH₃) + HF. It starts from a rebuilt surface, 0.24 eV below the prepared one in r²SCAN+rVV10, in which the Hf atom has moved 2.1 Å and has 6 F and 1 O as neighbours. Its own record lists a doubt.", "r²SCAN+rVV10": 5.47, "HSE06-D3(BJ)": 4.79, "rev-vdW-DF2": 4.45, "ωB97M-V": 5.49}, {"member": "Cl", "note": "[surface] + HCl → [vacancy] + HfF₃Cl + HF. It starts from a rebuilt surface, 0.24 eV below the prepared one in r²SCAN+rVV10, in which the Hf atom has moved 2.1 Å and has 6 F and 1 O as neighbours. Its own record lists a doubt.", "r²SCAN+rVV10": 3.37, "HSE06-D3(BJ)": 2.77, "rev-vdW-DF2": 2.46, "ωB97M-V": 3.46}, {"member": "C₂H₅", "note": "[surface] + C₂H₆ → [vacancy] + HfF₃(C₂H₅) + HF. It starts from a rebuilt surface, 0.24 eV below the prepared one in r²SCAN+rVV10, in which the Hf atom has moved 2.1 Å and has 6 F and 1 O as neighbours. Its own record lists a doubt.", "r²SCAN+rVV10": 5.54, "HSE06-D3(BJ)": 4.88, "rev-vdW-DF2": 4.52, "ωB97M-V": 5.59}, {"member": "H", "note": "[surface] + H₂ → [vacancy] + HfHF₃ + HF. It starts from a rebuilt surface, 0.24 eV below the prepared one in r²SCAN+rVV10, in which the Hf atom has moved 2.1 Å and has 6 F and 1 O as neighbours. Its own record lists a doubt.", "r²SCAN+rVV10": 5.35, "HSE06-D3(BJ)": 4.6, "rev-vdW-DF2": 4.33, "ωB97M-V": 5.29}, {"member": "HCOO", "note": "[surface] + HCOOH → [vacancy] + HfF₃(HCOO) + HF. It starts from a rebuilt surface, 0.24 eV below the prepared one in r²SCAN+rVV10, in which the Hf atom has moved 2.1 Å and has 6 F and 1 O as neighbours. Its own record lists a doubt.", "r²SCAN+rVV10": 3.37, "HSE06-D3(BJ)": 2.84, "rev-vdW-DF2": 2.51, "ωB97M-V": 3.44}, {"member": "I", "note": "[surface] + HI → [vacancy] + HfF₃I + HF. It starts from a rebuilt surface, 0.24 eV below the prepared one in r²SCAN+rVV10, in which the Hf atom has moved 2.1 Å and has 6 F and 1 O as neighbours. Its own record lists a doubt.", "r²SCAN+rVV10": 3.5, "HSE06-D3(BJ)": 2.87, "rev-vdW-DF2": 2.61, "ωB97M-V": 3.6}, {"member": "NMe₂", "note": "[surface] + HNMe₂ → [vacancy] + HfF₃(NMe₂) + HF. It starts from a rebuilt surface, 0.24 eV below the prepared one in r²SCAN+rVV10, in which the Hf atom has moved 2.1 Å and has 6 F and 1 O as neighbours. Its own record lists a doubt.", "r²SCAN+rVV10": 4.29, "HSE06-D3(BJ)": 3.68, "rev-vdW-DF2": 3.3, "ωB97M-V": 4.38}, {"member": "acac", "note": "[surface] + Hacac → [vacancy] + HfF₃(acac) + HF. It starts from a rebuilt surface, 0.24 eV below the prepared one in r²SCAN+rVV10, in which the Hf atom has moved 2.1 Å and has 6 F and 1 O as neighbours. Its own record lists a doubt.", "r²SCAN+rVV10": 2.89, "HSE06-D3(BJ)": 2.35, "rev-vdW-DF2": 2.08, "ωB97M-V": 2.91}, {"member": "hfac", "note": "[surface] + Hhfac → [vacancy] + HfF₃(hfac) + HF. It starts from a rebuilt surface, 0.24 eV below the prepared one in r²SCAN+rVV10, in which the Hf atom has moved 2.1 Å and has 6 F and 1 O as neighbours. Its own record lists a doubt.", "r²SCAN+rVV10": 3.06, "rev-vdW-DF2": 2.24, "ωB97M-V": 3.11}]}]}